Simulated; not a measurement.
{"formula": "C22H16F6O2S2", "space_group": "P-1", "property": "effective masses", "method": {"name": "r²SCAN+rVV10 without spin–orbit coupling or phonons, as the bare bands' conductivity masses, averaged over each edge's carriers at 300 K", "program": "The DFT code and BoltzTraP2 26.3.1"}, "notes": ["A carrier's mass is the harmonic mean over directions.", "The distance to the next band is the least at one k-point, among the states within 0.1 eV of the edge.", "Values are capped at 50 mₑ. A heavier mass is only rough, and the interpolation's noise can make it far too light.", "Coordinates of k are in the reciprocal axes of the conventional cell.", "The remaining notes are on the crystal's structure and ground state.", "In a crystal of molecules, the gap in r²SCAN+rVV10 was typically 35 to 45% narrower than by G₀W₀ in our tests."], "caution": "Some of these results are doubtful; see the notes after them.", "structure": {"cell": {"a": 6.799, "b": 8.523, "c": 10.072, "alpha": 90.95, "beta": 109.15, "gamma": 114.6}, "sites": [["C", "2i", 0.0127, 0.4557, 0.1816], ["C", "2i", 0.1633, 0.9073, 0.6128], ["C", "2i", 0.1923, 0.7714, 0.5586], ["C", "2i", 0.3057, 0.1622, 0.939], ["C", "2i", 0.315, 0.526, 0.4083], ["C", "2i", 0.3558, 0.0563, 0.7025], ["C", "2i", 0.3656, 0.3946, 0.3682], ["C", "2i", 0.4145, 0.7808, 0.593], ["C", "2i", 0.394, 0.0672, 0.3182], ["C", "2i", 0.4216, 0.9309, 0.2637], ["C", "2i", 0.452, 0.6359, 0.5428], ["H", "2i", -0.01, 0.8969, 0.5861], ["H", "2i", 0.0743, 0.6837, 0.8154], ["H", "2i", 0.0406, 0.6567, 0.4901], ["H", "2i", 0.1178, 0.4993, 0.8688], ["H", "2i", 0.1272, 0.4775, 0.1215], ["H", "2i", 0.2193, 0.0534, 0.2924], ["H", "2i", 0.2653, 0.3151, 0.2628], ["H", "2i", 0.2711, 0.8149, 0.1956], ["O", "2i", 0.1398, 0.5572, 0.3214], ["S", "2i", 0.315, 0.2292, 0.7709], ["F", "2i", 0.1451, -0.0031, 0.9244], ["F", "2i", 0.2531, 0.2696, 1.005], ["F", "2i", 0.5091, 0.173, 0.0272]], "relaxed_in": "r²SCAN+rVV10", "starting_structure": "a measured one from the Crystallography Open Database"}, "values": {"electron_mass_mₑ": 2.5, "electron_masses_by_direction_mₑ": {"at 5° from [1−10]": 1.2, "at 13° from [110]": 3.1, "at 6° from the normal to the ab plane": 17}, "electron_density_of_states_mass_mₑ": 2.8, "effective_density_of_conduction_states_at_300_K_per_cm3": 1.2e+20, "conduction_bottom_at": "zone-boundary point k = (0.5, −0.5, 0)", "distance_to_the_next_conduction_band_eV": 0.76, "hole_mass_mₑ": 5.9, "hole_masses_by_direction_mₑ": {"at 2° from b": 2.2, "at 21° from [101]": 27, "at 23° from [10−1]": "over 50"}, "hole_density_of_states_mass_mₑ": 7.9, "effective_density_of_valence_states_at_300_K_per_cm3": 5.6e+20, "valence_top_at": "zone-boundary point k = (0, 0.5, −0.5)", "distance_to_the_next_valence_band_eV": 0.84}, "ground_state": {"method": "r²SCAN+rVV10", "program": "dft", "energy_above_hull_meV_per_atom": 257, "magnetic_order": "none"}, "notes_on_the_results": {"notes": ["Holes, whose edge lies at the zone-boundary point k = (0, 0.5, −0.5): 2.18 mₑ at 2° from b, 27.4 at 21° from [101] and 63 at 23° from [10−1], with a harmonic mean of 5.87. Their density-of-states mass, with all bands and valleys, is 7.91 mₑ. At the edge's own wavevector, the next band lies 0.86 eV lower. Among the states within 0.1 eV of the edge, that vertical distance falls to about 0.84 eV.", "The remaining notes are on the crystal's structure and ground state.", "Its volume ends 9% smaller than in the measured structure from which it began. The calculation leaves out thermal and zero-point expansion."], "on_the_method": {"known_error": "We have no test on crystals of molecules or on bands as narrow as its holes', whose masses depend strongly on the functional, and whose real carriers often hop as small polarons."}}, "run_times": {"this_property": ["r²SCAN+rVV10 single point with band energies, 5 runs (48 atoms, 18 k-points): from 11 s (bands at 62 k-points) to 46 s (bands at 289 k-points) on 16 vCPUs (AMD EPYC), summing to 2.4 min.", "BoltzTraP2, band interpolation and Boltzmann transport (48 atoms, 2 bands, 520 irreducible k-points): 5 s on 4 vCPUs (AMD EPYC).", "Together these used 38 vCPU-minutes."]}}